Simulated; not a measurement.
{"formula": "Mo2PtC", "space_group": "P-3m1", "property": "plasma frequency and Fermi velocity", "method": {"name": "r²SCAN", "program": "The DFT code and BoltzTraP2 26.3.1", "known_error": "In our tests on 28 metals, its plasma frequencies missed the measured ones by 13% in the median and were mostly too high, most of all in the magnets Fe and FeSn, at 1.7 and 2.6 times the measured."}, "notes": ["BoltzTraP2 interpolated the bands from 449 irreducible k-points. The sums over the Fermi surface are at 300 K, without spin–orbit coupling. The plasma frequency is Drude's, unscreened. All electrons are taken to have one mean free path λ, which isn't calculated. Correlations that make electrons heavier are left out."], "structure": {"cell": {"a": 2.915, "c": 7.039}, "sites": [["Mo", "2d", "1/3", "2/3", 0.3192], ["Pt", "1a", 0, 0, 0], ["C", "1b", 0, 0, 0.5]], "relaxed_in": "r²SCAN", "starting_structure": "a calculated one from the Alexandria database"}, "values": {"plasma_frequency_eV": 6.04, "rms_fermi_velocity_1e5_m_per_s": 5.03, "resistivity_times_mean_free_path_1e-16_ohm_m2": 7.3, "lowest_plasma_frequency_eV": 4.4, "highest_plasma_frequency_eV": 6.71, "resistivity_times_mean_free_path_along_best_axis_1e-16_ohm_m2": 6.13, "resistivity_times_mean_free_path_along_worst_axis_1e-16_ohm_m2": 11.8}, "ground_state": {"method": "r²SCAN", "program": "dft", "energy_above_hull_meV_per_atom": 109, "magnetic_order": "none"}, "notes_on_the_results": {"notes": ["The plasma frequency is 6.71 eV in the ab plane and 4.40 along c, with a root mean square of 6.04. On their own k-mesh, these sums have 0.71 states per eV and atom at the Fermi level.", "The resistivity times λ is 6.13 × 10⁻¹⁶ Ω m² in the ab plane and 11.8 along c, with a harmonic mean of 7.30."]}, "run_times": {"this_property": ["r²SCAN single point with band energies, 3 runs (4 atoms, 882 k-points): from 7 s (bands at 168 k-points) to 10 s (bands at 449 k-points) on 4 vCPUs (AMD EPYC), summing to 26 s.", "BoltzTraP2, band interpolation and Boltzmann transport, 2 runs (4 atoms, 5 bands): 8 s (168 irreducible k-points) and 10 s (449 irreducible k-points) on 4 vCPUs (AMD EPYC).", "Together these used 2.9 vCPU-minutes."]}}